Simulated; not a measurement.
{"formula": "BaSr2AsN", "space_group": "P4/mmm", "property": "plasma frequency and Fermi velocity", "method": {"name": "r²SCAN+rVV10", "program": "The DFT code and BoltzTraP2 26.3.1", "known_error": "In our tests on 28 metals, its plasma frequencies missed the measured ones by 13% in the median and were mostly too high, most of all in the magnets Fe and FeSn, at 1.7 and 2.6 times the measured."}, "caution": "Some of these results are doubtful; see the notes after them.", "structure": {"cell": {"a": 5.103, "c": 5.347}, "sites": [["Ba", "1a", 0, 0, 0], ["Sr", "2e", 0, 0.5, 0.5], ["As", "1c", 0.5, 0.5, 0], ["N", "1b", 0, 0, 0.5]], "relaxed_in": "r²SCAN+rVV10", "starting_structure": "a calculated one from the Alexandria database"}, "values": {"plasma_frequency_eV": null, "rms_fermi_velocity_1e5_m_per_s": null, "resistivity_times_mean_free_path_1e-16_ohm_m2": null}, "ground_state": {"method": "r²SCAN+rVV10", "program": "dft", "energy_above_hull_meV_per_atom": 70, "magnetic_order": "none"}, "notes_on_the_results": {"notes": ["BoltzTraP2 interpolated the bands from 6149 irreducible k-points. The sums over the Fermi surface are at 300 K, without spin–orbit coupling. The plasma frequency is Drude's, unscreened. All electrons are taken to have one mean free path λ, which isn't calculated. Correlations that make electrons heavier are left out. The figures below failed a check, so they are only a guide, and aren't given as values.", "The plasma frequency is 0.11 eV in the ab plane and 0.24 along c, with a root mean square of 0.16. The root-mean-square velocity is 2.31 × 10⁵ m/s. On their own k-mesh, these sums have 0.005 states per eV and atom at the Fermi level.", "The resistivity times λ is 8900 × 10⁻¹⁶ Ω m² in the ab plane and 2400 along c, with a harmonic mean of 4700. A product of over 999 isn't given as a value, since it is only rough, and the k-mesh's noise can make it far too low.", "With under 0.02 states per eV and atom at the Fermi level the sums are unsure, since the k-meshes may miss or misjudge such small pockets of carriers. The valence and conduction bands overlap by next to nothing, if at all, so the number of carriers depends strongly on the temperature.", "A plasma frequency under 0.2 eV may be mostly the k-mesh's noise.", "The remaining notes are on the crystal's structure and ground state.", "The ground state's bands, in r²SCAN+rVV10, touch or overlap only slightly, and that functional can close a real gap."]}, "run_times": {"this_property": ["r²SCAN+rVV10 single point with band energies, 2 runs (5 atoms, 320 k-points): 12 s (bands at 70 k-points) and 12 s (bands at 147 k-points) on 4 vCPUs (AMD EPYC).", "r²SCAN+rVV10 single point with band energies, 10 runs (5 atoms, 320 k-points): from 5 s (bands at 320 k-points) to 25 s (bands at 3,075 k-points) on 16 vCPUs (AMD EPYC), summing to 2.0 min.", "BoltzTraP2, band interpolation and Boltzmann transport, 5 runs (5 atoms, 3 bands): from 3 s (70 irreducible k-points) to 45 s (2,275 irreducible k-points) on 4 vCPUs (AMD EPYC), summing to 64 s.", "BoltzTraP2, band interpolation and Boltzmann transport (5 atoms, 3 bands, 6,149 irreducible k-points): 2.7 min on 32 vCPUs (Intel Xeon).", "Together these used 2.1 vCPU-hours."]}}